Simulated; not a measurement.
{"formula": "Ba3AuP", "space_group": "P2_1/m", "property": "optical response and colour of a metal", "method": {"name": "r²SCAN+rVV10", "program": "dft", "known_error": "In our tests on 21 metals, its reflectance near 633 nm missed the measured one by 4 percentage points in the median, but by 19 to 28 in copper, TiN and AuAl₂, and in an earlier test by 38 in VN."}, "notes": ["The spectrum is that of independent particles, without local fields or spin–orbit coupling. The free electrons' damping isn't calculated, but taken as 0.1 eV. The transitions between bands are smeared by 0.1 eV, and their lifetimes, which would smooth peaks and dips, are left out.", "A reflectance is a flat surface's at normal incidence, and the colour is that of its mirror reflection in daylight. They and ε are means over polarisations. The film is free-standing and has that mean ε, and the sunlight is AM1.5G. The sphere is far smaller than the wavelength, and a value for a range is a mean over photon energy.", "r²SCAN+rVV10 puts the filled d bands of Au too high, so any transitions from them begin too low, in a true metal by some tenths of an eV. Local fields would change ε most for light polarised perpendicular to its layers.", "The lowest plasmon is taken as the first energy at which ε₁ rises through zero with an ε₂ under 2, or under 5 if that zero is sharp. The strongest peak of energy loss can lie far higher. Over 8 eV ε₁ often grazes zero, so the plasmon can be many eV wide, and another zero could have counted. Its energy hasn't been tested against measurement."], "structure": {"cell": {"a": 8.152, "b": 4.634, "c": 11.537, "beta": 90.84}, "sites": [["Ba", "2e", 0.0791, 0.25, 0.1875], ["Ba", "2e", 0.3979, 0.25, 0.8217], ["Ba", "2e", 0.7702, 0.25, 0.494], ["Au", "2e", 0.4236, 0.25, 0.3329], ["P", "2e", 0.0805, 0.25, 0.6724]], "relaxed_in": "r²SCAN+rVV10", "starting_structure": "a calculated one from the Alexandria database"}, "values": {"unscreened_plasma_energy_of_free_electrons_eV": 1.55, "least_unscreened_plasma_energy_over_polarisations_eV": 1.36, "polarisation_of_plasmon_and_onset": "in the direction in which the crystal conducts best", "lowest_plasmon_eV": 8.42, "interband_onset_eV": null, "reflectance_percent": {"450 nm": 35, "550 nm": 30, "633 nm": 26, "650 nm": 26}, "permittivity_at_633_nm": {"ε1": 4.4, "ε2": 5.7}, "interband_ε2": {"0.5 eV": 28, "0.75 eV": 14, "1 eV": 9.0, "1.25 eV": 5.9, "1.5 eV": 4.9, "2 eV": 5.7, "3 eV": 4.4, "5 eV": 5.1}, "colour_CIELAB": {"L*": 61, "a*": -4, "b*": -5, "C*": 7}, "sunlight_absorbed_by_an_opaque_piece_percent": 67, "daylight_through_a_10_nm_film_percent": 51, "width_of_hyperbolic_range_eV": 0.0, "absorption_of_a_small_sphere_in_water_um2_per_um3": {"400 to 700 nm": 23, "700 to 1350 nm": 13}, "mean_interband_ε2_from_800_to_2500_nm": 11}, "ground_state": {"method": "r²SCAN+rVV10", "program": "dft", "energy_above_hull_meV_per_atom": 105, "magnetic_order": "none"}, "notes_on_the_results": {"notes": ["The free electrons' plasma energy is 1.55 eV (1.7 at 31° from a, 1.6 along b and 1.4 at 32° from c). The plasmon is given for light polarised in the direction in which the crystal conducts best. That polarisation's ε₁ first rises through zero at 0.75 eV, but with an ε₂ of 12 that is too damped to count as a plasmon. The lowest zero that is sharp, or has little loss, is the plasmon at 8.42 eV.", "Up to 8 eV, the mean ε₂ of the transitions between bands has local peaks of 7.5 at 2.4 eV and 5.6 at 5.4 eV. For light polarised in the direction in which the crystal conducts best, the ε₂ of the transitions between bands is already over 1 at 0.3 eV, the lowest energy that is looked at, so no onset is given. A clear window, in which it stays under 1 just above the plasmon, is looked for only where the plasmon lies under 5 eV.", "At 633 nm, depending on the polarisation, the reflectance runs from 25 to 27%, a contrast of 2 points.", "Between 0.5 and 5 eV, a small sphere of it in water absorbs with its most prominent peak at 3.16 eV, where its cross-section for each volume is 39 μm² per μm³ and ε is 0.02 + 3.9i for the polarisation that absorbs most. By 5 eV that cross-section has risen further, to 49. The sphere's plasmon needs ε₁ near −3.5 and a small ε₂.", "From 0.74 eV to 1.35 eV, ε₁ is negative for one polarisation and positive for another, and that is the widest of several such stretches. But to count as hyperbolic it has to be larger in size than ε₂ in both, and no such range is 0.05 eV wide. Within that stretch it comes nearest at 1.09 eV, where ε is −3.4 + 9.1i at 15° from c and 2.7 + 7.1i at 16° from a."]}, "run_times": {"this_property": ["r²SCAN+rVV10 single point with independent-particle optics (10 atoms, 144 k-points, 72-point k-mesh for the optics, 198 bands, k·p interpolation between the k-points): 53 s on 16 vCPUs (AMD EPYC)."]}}